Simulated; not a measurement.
{"material": "amorphous Al₅₄Y₂₄Si₂₂ oxide", "nominal_atomic_percent": {"Al": 20.69, "O": 61.69, "Si": 8.43, "Y": 9.2}, "how_its_cells_were_made": "The learned potential PET-MAD-S 1.6 cooled 6 melts of about 100 atoms (starting temperature 4000 to 4400 K) at 88 to 96 K/ps, with its pressure corrected to DFT's, to 45% of their starting temperature, and then to 300 K in a few ps. VASP, in r²SCAN+rVV10 without spin, then relaxed each glass's atoms and volume at 0 K. Springs kept the hot anions from pairing. So fast a quench leaves more disorder than a real glass has, and the composition may really crystallise or unmix.", "cell": "Number 3 of 6. One cell's values scatter about the glass's.", "atoms_in_the_cell": {"Al": 20, "O": 61, "Si": 8, "Y": 10}, "structure": {"method": "A learned potential's quench, last relaxed in r²SCAN+rVV10 by our DFT code.", "cubic_cell_side_angstrom": 10.648, "positions_angstrom": {"Al": [[6.98, 1.06, 0.85], [3.41, 5.64, 1.22], [1.84, 8.52, 0.8], [2.27, 2.63, 1.26], [5.54, 2.52, 8.9], [10.52, 2.15, 2.81], [0.01, 0.42, 8.08], [9.77, 0.37, 4.85], [9.51, 5.27, 6.06], [7.64, 0.36, 7.44], [5.43, 10.28, 5.58], [3.62, 1.99, 4.22], [0.88, 2.61, 6.2], [4.43, 10.21, 2.7], [4.12, 4.94, 4.4], [10.24, 1.24, 10.53], [7.07, 5.53, 4.2], [3.14, 1.19, 7.09], [8.02, 3.02, 3.21], [7.69, 5.94, 1.43]], "O": [[4.87, 0.35, 1.2], [9.17, 10.2, 7.53], [6.78, 0.72, 5.92], [6.8, 1.97, 2.39], [8.63, 1.56, 0.46], [4.58, 0.46, 4.21], [1.85, 0.39, 7.95], [7.14, 1.82, 8.2], [4.68, 3.32, 4.75], [3.12, 1.85, 10.55], [6.53, 6.87, 7.34], [9.4, 7.59, 8.76], [7.03, 10.1, 10.57], [9.5, 3.6, 2.32], [10.49, 1.22, 6.24], [1.29, 3.42, 7.68], [0.94, 5.85, 8.41], [6.75, 9.6, 8.01], [6.11, 2.36, 10.53], [5.97, 8.6, 5.5], [0.08, 4.09, 5.38], [9.12, 1.69, 3.86], [10.37, 6.82, 6.19], [2.45, 1.95, 5.59], [10.5, 10.27, 9.93], [10.4, 4.18, 9.98], [4.41, 2.28, 7.6], [1.3, 8.28, 7.82], [9.15, 9.38, 4.96], [0.71, 7.65, 10.34], [0.53, 0.45, 3.62], [0.46, 8.99, 1.93], [8.22, 9.17, 2.18], [2.45, 5.18, 4.94], [9.42, 4.46, 7.63], [10.09, 1.9, 8.9], [6.21, 4.1, 8.32], [3.48, 2.29, 2.51], [7.64, 5.05, 10.58], [9.32, 6.69, 1.5], [1.25, 3.23, 3.37], [7.29, 7.01, 3.13], [5.45, 5.94, 5.11], [6.84, 7.42, 0.75], [0.66, 1.83, 1.21], [4.2, 5.17, 2.72], [5.08, 8.27, 9.45], [1.2, 8.65, 4.39], [2.77, 9.76, 10.52], [4.77, 0.15, 9.33], [3.89, 7.4, 6.72], [2.73, 9.89, 2.55], [2.17, 4.37, 1.02], [5.49, 8.88, 2.7], [7.04, 4.66, 2.58], [0.44, 5.88, 3.44], [4.05, 10.35, 6.67], [4.67, 5.09, 0.14], [2.74, 7.18, 1.32], [8.32, 6.26, 5.2], [7.6, 3.85, 4.82]], "Si": [[5.98, 9.6, 9.43], [0.25, 4.36, 8.46], [6.85, 8.28, 2.17], [3.78, 0.4, 0.0], [1.27, 9.71, 3.18], [0.37, 7.34, 8.78], [1.08, 4.62, 4.17], [5.43, 7.25, 6.22]], "Y": [[0.1, 5.09, 1.25], [9.25, 8.72, 0.21], [9.58, 7.7, 3.6], [3.25, 9.13, 8.3], [8.3, 3.29, 9.49], [6.03, 6.07, 9.46], [1.76, 7.23, 5.88], [6.28, 2.96, 6.29], [8.45, 8.17, 6.79], [5.31, 3.47, 1.66]]}}, "density": {"method": "The volume that VASP's r²SCAN+rVV10 gave after the learned potential's quench.", "known_error": "It was 4% from the measured density (root mean square) in 45 oxide glasses and dense films.", "g_per_cm3": 3.62}, "thermal_conductivity": {"method": "Calculated by the harmonic theory of Allen and Feldman, in r²SCAN+rVV10 without spin, by our plane-wave PAW DFT code. That relaxed the cell's atoms again at its volume, to 0.003 eV/Å, and found its force constants by perturbation theory, at 500 eV and Γ. They were interpolated to 4×4×4 wavevectors, with the long-ranged forces of the Born charges. A mode's diffusivity sums its couplings to the others by the heat flux, and we gave that sum's delta function a Gaussian's standard deviation of 1.4 meV, which is four spacings of the lower half of the modes. The modes have Bose–Einstein statistics, and the structure is frozen at every temperature. Anharmonicity, the long free paths of sound waves, any electrons' heat and a film's interfaces are left out.", "known_error": "It usually reads low, and it failed its check on films. For about 55 bulk oxide glasses at room temperature, it gave a median 0.8 of the measured value, and 0.65 to 1.1 for eight in ten. About a quarter of those were measured as diffusivities, which we multiplied by our own heat capacities. For 19 oxide and nitride films the median was 0.8 too, but that range was 0.5 to 1.6, and it predicted the changes between one laboratory's films no better than assuming none. In–Zn and In–Ga–Zn oxides read 0.45 to 0.75, and no oxide of Hf or Zr could be checked. Other temperatures are nearly unchecked, and the cold values can be much lower still, as Si₃N₄'s was at 100 K.", "at_300_k_w_per_m_k": 0.986, "along_x_y_and_z_at_300_k_w_per_m_k": [0.945, 0.999, 1.01], "by_temperature_w_per_m_k": {"100 K": 0.443, "150 K": 0.648, "200 K": 0.798, "250 K": 0.907, "300 K": 0.986, "400 K": 1.09, "500 K": 1.15, "600 K": 1.18}}, "dielectric_response": {"method": "Perturbation theory in r²SCAN+rVV10 by our DFT code, on a shifted 2×2×2 mesh, with the ions' part from the harmonic modes at Γ. One soft mode can dominate that part in a cell.", "known_error": "These weren't themselves checked against measurements. In 356 oxide cells both constants were a median 2% above those of a method in VASP, whose static constant erred by about 25% against measured oxides. That one was 1.6 to 1.8 times too high for five of nine films with much La or Zr, and only 0.4 to 0.6 of the four highest measured constants, those of Nb₂O₅, SrTa₂O₆, LaLuO₃ and a bismuth borate.", "electronic_dielectric_constant": 2.98, "static_dielectric_constant": 10.1, "mean_born_charges_e": {"Al": 2.77, "O": -1.92, "Si": 3.16, "Y": 3.62}}, "run_times": ["r²SCAN+rVV10 relaxation, perturbation theory with a field and Allen–Feldman sums in our DFT code (99 atoms): 440 s on 16 vCPUs (AMD EPYC)."]}